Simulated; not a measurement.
{"formula": "CaLa3Y3", "space_group": "P-1", "property": "relaxed structure and formation energy", "method": {"name": "r²SCAN", "program": "dft", "known_error": "On alloys and other crystals with few anions or none in our tests, it missed measured formation enthalpies by 0.05 eV per atom and volumes by 1.5% on average. Its competing phases and elements may have used any of our builds. Put on one zero, their energies agreed within 0.13 meV per atom in nine of ten, but about one magnetic run in fifty ended in another state."}, "notes": ["A learned potential took the relaxation's first steps, and DFT finished it. No distortion of lower symmetry was looked for, except any that an order of spins or orbitals brings, so the crystal may be unstable against one.", "The hull is built from a list of measured and predicted phases of these elements, in the same method. Most of those were relaxed by a learned potential and then loosely by DFT, which in a few left the potential's cell as it was.", "In our tests the cohesive energies of 22 transition metals missed by 0.4 eV per atom on average, and a compound carries its elements' errors in proportion.", "The states at the Fermi level are averaged over about 0.1 eV.", "A label such as La1 counts that element's sites, in the structure's order.", "The formation energy is relative to fcc Ca, double hcp La and hcp Y (ferromagnetic in r²SCAN, unlike the real metal; the moments lower that metal by about 40 meV per Y atom).", "Our list of phases has no other structure of this formula, so none was compared."], "caution": "Some of these results are doubtful; see the notes after them.", "values": {"formation_energy_eV_per_atom": 0.048, "energy_above_hull_meV_per_atom": 48, "cohesive_energy_eV_per_atom": 3.7, "band_gap_eV": 0.0, "states_at_fermi_level_per_eV_per_atom": 1.14, "unenhanced_sommerfeld_coefficient_mJ_per_K2_per_mol_of_atoms": 2.69, "density_g_per_cm3": 4.66, "volume_Å3_per_atom": 36.81, "magnetic_order": "antiferromagnetic", "kind_of_order_is_decided_in_this_method": true, "net_moment_μB_per_formula_unit": 0.0, "dimensions_of_bonding": 3, "is_polar": false, "nearest_neighbours_Å": {"La–Y": 3.58, "Y–Y": 3.63, "Ca–Y": 3.66}, "neighbours": {"Ca": "5 Y at 3.66 to 3.83 Å, 1 Ca at 3.70 Å and 6 La at 3.76 to 3.83 Å [anticuboctahedron]", "La1": "7 Y at 3.58 to 3.81 Å, 3 La (1 at 3.62, 1 at 3.66 and 1 at 3.70 Å) and 2 Ca at 3.76 and 3.80 Å [anticuboctahedron]", "La2": "5 Y at 3.60 to 3.80 Å, 5 La at 3.66 to 3.86 Å and 2 Ca at 3.77 and 3.83 Å [anticuboctahedron]", "La3": "5 Y at 3.68 to 3.79 Å, 5 La at 3.70 to 3.81 Å and 2 Ca at 3.78 and 3.80 Å [anticuboctahedron]", "Y1": "6 La at 3.60 to 3.80 Å, 5 Y at 3.63 to 3.81 Å and 1 Ca at 3.71 Å [anticuboctahedron]", "Y2": "5 Y at 3.63 to 3.81 Å, 6 La at 3.64 to 3.77 Å and 1 Ca at 3.66 Å [anticuboctahedron]", "Y3": "5 La at 3.58 to 3.81 Å, 4 Y at 3.63 to 3.81 Å and 3 Ca (1 at 3.68, 1 at 3.80 and 1 at 3.83 Å) [anticuboctahedron]"}, "lowest_mixture_of_other_formulas": [{"formula": "La", "share_of_atoms": 0.429}, {"formula": "Y", "share_of_atoms": 0.429}, {"formula": "Ca", "share_of_atoms": 0.143}], "energy_above_that_mixture_meV_per_atom": 48}, "structure": {"cell": {"a": 6.527, "b": 8.853, "c": 9.603, "alpha": 85.25, "beta": 90.03, "gamma": 68.8}, "sites": [["Ca", "2i", 0.0491, 0.0772, 0.3233], ["La", "2i", 0.0981, 0.6362, 0.3932], ["La", "2i", 0.1999, 0.7783, 0.0406], ["La", "2i", 0.3785, 0.0744, 0.8177], ["Y", "2i", 0.2384, 0.3619, 0.1016], ["Y", "2i", 0.3336, 0.5024, 0.7486], ["Y", "2i", 0.4646, 0.2228, 0.4609]], "relaxed_in": "r²SCAN", "before_relaxation": {"source": "a calculated one from the Alexandria database", "space_group": "P-1", "cell": {"a": 6.507, "b": 8.756, "c": 9.469, "alpha": 85.32, "beta": 89.85, "gamma": 68.4}, "sites": [["Ca", "2i", 0.0498, 0.0761, 0.3232], ["La", "2i", 0.0923, 0.6339, 0.3912], ["La", "2i", 0.2005, 0.7843, 0.0353], ["La", "2i", 0.3791, 0.0719, 0.8228], ["Y", "2i", 0.236, 0.3647, 0.1016], ["Y", "2i", 0.3395, 0.4991, 0.7469], ["Y", "2i", 0.4693, 0.2198, 0.4649]]}}, "notes_on_the_results": {"notes": ["DFT often gives a metal weak moments that the real one lacks, so this one's may not be real."]}, "run_times": {"relaxation_and_ground_state": ["The learned potential PET-MAD, first guess at the structure, which DFT may not use (14 atoms): 15 s on 4 vCPUs (AMD EPYC).", "r²SCAN single point, 46 runs: from 11 s (14 atoms, 72 k-points, light settings) to 4.6 min (14 atoms, 72 k-points, spin-polarised, light settings) on 16 vCPUs (AMD EPYC), summing to 67 min.", "r²SCAN relaxation, 5 runs (spin-polarised): from 3.5 min (28 atoms, 108 k-points, 2 steps) to 9.3 min (14 atoms, 80 k-points, 14 steps) on 16 vCPUs (AMD EPYC), summing to 24 min.", "r²SCAN single point with band energies (28 atoms, 108 k-points, bands at 126 k-points, spin-polarised): 6.2 min on 16 vCPUs (AMD EPYC).", "Together these used 26 vCPU-hours."]}}